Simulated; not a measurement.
{"formula": "La4Al2O9", "space_group": "P2_1/c", "property": "electric field gradients and quadrupole couplings", "method": {"name": "r²SCAN", "program": "dft", "known_error": "In our tests on 74 crystals, 83 quadrupole couplings of various elements lay typically 10% from the measured ones, and within 25% four times in five, though small ones can be far off."}, "notes": ["The gradients are for atoms at rest. Vzz is the tensor's principal value of largest size. A coupling is the size of eQVzz/h, for the isotope's tabulated quadrupole moment Q (Stone, IAEA, INDC(NDS)-0833, 2021). A site's number counts its element's sites in the structure's order.", "The remaining notes are on the crystal's structure and ground state.", "The gap in r²SCAN is typically 20 to 30% too narrow, by our tests."], "caution": "Some of these results are doubtful; see the notes after them.", "structure": {"cell": {"a": 7.938, "b": 11.044, "c": 11.44, "beta": 109.82}, "sites": [["La", "4e", 0.0852, 0.1286, 0.4266], ["La", "4e", 0.2211, 0.5798, 0.6882], ["La", "4e", 0.2743, 0.0935, 0.7966], ["La", "4e", 0.4137, 0.6234, 0.0827], ["Al", "4e", 0.0292, 0.6939, 0.3707], ["Al", "4e", 0.4057, 0.1954, 0.1246], ["O", "4e", 0.0196, 0.7173, 0.7397], ["O", "4e", 0.052, 0.5421, 0.3336], ["O", "4e", 0.1639, 0.7376, 0.5195], ["O", "4e", 0.1703, 0.5013, 0.1038], ["O", "4e", 0.1867, 0.223, 0.124], ["O", "4e", 0.3151, 0.0007, 0.3939], ["O", "4e", 0.3859, 0.2345, 0.972], ["O", "4e", 0.4737, 0.7103, 0.7518], ["O", "4e", 0.4744, 0.0476, 0.1765]], "relaxed_in": "r²SCAN", "starting_structure": "a calculated one from the Materials Project"}, "values": {"sites": {"La1": {"Vzz_1e21_V_per_m2": 12.7, "asymmetry": 0.9, "isotope": "139La", "quadrupole_coupling_size_MHz": 63.1, "highest_NQR_line_MHz": 12.3}, "La2": {"Vzz_1e21_V_per_m2": 20.8, "asymmetry": 0.42, "isotope": "139La", "quadrupole_coupling_size_MHz": 103, "highest_NQR_line_MHz": 21.8}, "La3": {"Vzz_1e21_V_per_m2": 17.6, "asymmetry": 0.63, "isotope": "139La", "quadrupole_coupling_size_MHz": 87.6, "highest_NQR_line_MHz": 18.0}, "La4": {"Vzz_1e21_V_per_m2": 14.1, "asymmetry": 0.5, "isotope": "139La", "quadrupole_coupling_size_MHz": 70.4, "highest_NQR_line_MHz": 14.7}, "Al1": {"Vzz_1e21_V_per_m2": 1.97, "asymmetry": 0.67, "Vzz_axis": "at 75° to its shortest bond (to O)", "isotope": "27Al", "quadrupole_coupling_size_MHz": 6.97, "highest_NQR_line_MHz": 1.95}, "Al2": {"Vzz_1e21_V_per_m2": 1.79, "asymmetry": 0.88, "Vzz_axis": "at 67° to its shortest bond (to O)", "isotope": "27Al", "quadrupole_coupling_size_MHz": 6.34, "highest_NQR_line_MHz": 1.71}, "O1": {"Vzz_1e21_V_per_m2": 2.09, "asymmetry": 0.2, "isotope": "17O", "quadrupole_coupling_size_MHz": 1.29, "highest_NQR_line_MHz": 0.384}, "O2": {"Vzz_1e21_V_per_m2": -1.64, "asymmetry": 0.54, "isotope": "17O", "quadrupole_coupling_size_MHz": 1.02, "highest_NQR_line_MHz": 0.29}, "O3": {"Vzz_1e21_V_per_m2": 1.76, "asymmetry": 0.39, "isotope": "17O", "quadrupole_coupling_size_MHz": 1.09, "highest_NQR_line_MHz": 0.319}, "O4": {"Vzz_1e21_V_per_m2": -1.06, "asymmetry": 0.35, "isotope": "17O", "quadrupole_coupling_size_MHz": 0.656, "highest_NQR_line_MHz": 0.192}, "O5": {"Vzz_1e21_V_per_m2": -1.89, "asymmetry": 0.49, "isotope": "17O", "quadrupole_coupling_size_MHz": 1.17, "highest_NQR_line_MHz": 0.337}, "O6": {"Vzz_1e21_V_per_m2": 0.68, "asymmetry": 0.16, "isotope": "17O", "quadrupole_coupling_size_MHz": 0.419, "highest_NQR_line_MHz": 0.125}, "O7": {"Vzz_1e21_V_per_m2": 2.19, "asymmetry": 0.12, "isotope": "17O", "quadrupole_coupling_size_MHz": 1.36, "highest_NQR_line_MHz": 0.405}, "O8": {"Vzz_1e21_V_per_m2": 1.61, "asymmetry": 0.37, "isotope": "17O", "quadrupole_coupling_size_MHz": 0.998, "highest_NQR_line_MHz": 0.292}, "O9": {"Vzz_1e21_V_per_m2": 1.5, "asymmetry": 0.89, "isotope": "17O", "quadrupole_coupling_size_MHz": 0.929, "highest_NQR_line_MHz": 0.25}}}, "ground_state": {"method": "r²SCAN", "program": "dft", "energy_above_hull_meV_per_atom": 15, "magnetic_order": "none"}, "notes_on_the_results": {"notes": ["By Löwdin's projections, Al1's p orbital along the axis of Vzz holds 0.41 electrons, and the two across it 0.45 each on average; Al2's p orbital along the axis of Vzz holds 0.41 electrons, and the two across it 0.45 each on average. These counts move charge from anions to cations, so they compare only between sites with like neighbours, and to about 0.03 electron. In our tests an imbalance of under 0.2 electron followed the gradient poorly.", "Where the asymmetry is near 1, Vzz's sign and axis say little."]}, "run_times": {"this_property": ["r²SCAN single point with electric field gradients (60 atoms, 48 k-points): 48 s on 16 vCPUs (AMD EPYC).", "r²SCAN single point (60 atoms, 48 k-points): 80 s on 16 vCPUs (AMD EPYC).", "Together these used 34 vCPU-minutes."]}}